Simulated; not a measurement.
{"formula": "Ca2(CO3)F2", "space_group": "Pbcn", "property": "infrared spectrum", "method": {"name": "r²SCAN, from the harmonic vibrations at Γ and the Born charges", "program": "dft", "known_error": "In our tests of r²SCAN on 200 measured infrared and Raman lines of 41 crystals, half of the frequencies were within 1.6% and nine in ten within 7%, soft ones worst, but no intensity was compared with a measurement."}, "notes": ["By symmetry, the optical modes are 11Ag + 13B1g + 11B2g + 13B3g, seen in Raman spectra alone; 12B1u + 10B2u + 12B3u, seen in infrared spectra alone; and 11Au, seen in neither.", "Only a few kinds of bond are examined in naming a mode's motion, so it may also stretch others.", "The lines are at their harmonic, transverse frequencies. Stability away from Γ wasn't calculated. Intensities are areas, averaged over directions and for a mole of the formula as it's written. A relative one has the largest as 100, and is null where symmetry forbids the line. Brackets give the direction of the field that is absorbed. Only the main shares of the kinetic energy are given.", "The remaining notes are on the crystal's structure and ground state.", "The gap in r²SCAN is typically 20 to 30% too narrow, by our tests."], "caution": "Some of these results are doubtful; see the notes after them.", "values": {"infrared_active_lines": 34, "strongest_line_cm-1": 1450, "its_intensity_km_per_mol": 1138, "total_intensity_km_per_mol": 4256, "highest_polar_longitudinal_frequency_cm-1": 1569, "lines": [{"frequency_cm-1": 45, "symmetry": "B3u (∥ a)", "relative_intensity": 5, "raman_active": false, "kinetic_energy": "O 63%, F 22%"}, {"frequency_cm-1": 76, "symmetry": "B1u (∥ c)", "relative_intensity": 0, "raman_active": false, "kinetic_energy": "O 59%, Ca 25%"}, {"frequency_cm-1": 83, "symmetry": "B1g", "relative_intensity": null, "raman_active": true, "kinetic_energy": "O 49%, Ca 37%"}, {"frequency_cm-1": 85, "symmetry": "B3g", "relative_intensity": null, "raman_active": true, "kinetic_energy": "O 65%, F 24%"}, {"frequency_cm-1": 97, "symmetry": "Au", "relative_intensity": null, "raman_active": false, "kinetic_energy": "O 51%, Ca 24%, F 22%"}, {"frequency_cm-1": 121, "symmetry": "B3g", "relative_intensity": null, "raman_active": true, "kinetic_energy": "Ca 55%, O 27%"}, {"frequency_cm-1": 125, "symmetry": "Ag", "relative_intensity": null, "raman_active": true, "kinetic_energy": "O 60%, Ca 25%"}, {"frequency_cm-1": 132, "symmetry": "B3u (∥ a)", "relative_intensity": 2, "raman_active": false, "kinetic_energy": "Ca 45%, O 45%"}, {"frequency_cm-1": 133, "symmetry": "B2u (∥ b)", "relative_intensity": 0, "raman_active": false, "kinetic_energy": "O 73%, F 16%", "motion": "turns CO₃ groups"}, {"frequency_cm-1": 137, "symmetry": "B1g", "relative_intensity": null, "raman_active": true, "kinetic_energy": "O 56%, F 21%, Ca 17%"}, {"frequency_cm-1": 141, "symmetry": "Ag", "relative_intensity": null, "raman_active": true, "kinetic_energy": "Ca 90%"}, {"frequency_cm-1": 141, "symmetry": "B3g", "relative_intensity": null, "raman_active": true, "kinetic_energy": "Ca 47%, F 32%, O 20%"}, {"frequency_cm-1": 142, "symmetry": "B1u (∥ c)", "relative_intensity": 0, "raman_active": false, "kinetic_energy": "F 36%, Ca 34%, O 25%"}, {"frequency_cm-1": 154, "symmetry": "Au", "relative_intensity": null, "raman_active": false, "kinetic_energy": "Ca 82%, F 16%"}, {"frequency_cm-1": 161, "symmetry": "B2g", "relative_intensity": null, "raman_active": true, "kinetic_energy": "O 76%", "motion": "turns CO₃ groups"}, {"frequency_cm-1": 164, "symmetry": "B1g", "relative_intensity": null, "raman_active": true, "kinetic_energy": "Ca 46%, O 40%"}, {"frequency_cm-1": 167, "symmetry": "B1u (∥ c)", "relative_intensity": 26, "raman_active": false, "kinetic_energy": "Ca 40%, O 38%"}, {"frequency_cm-1": 168, "symmetry": "B1g", "relative_intensity": null, "raman_active": true, "kinetic_energy": "O 38%, Ca 32%, F 23%"}, {"frequency_cm-1": 170, "symmetry": "B1u (∥ c)", "relative_intensity": 0, "raman_active": false, "kinetic_energy": "Ca 70%, F 22%"}, {"frequency_cm-1": 176, "symmetry": "B2g", "relative_intensity": null, "raman_active": true, "kinetic_energy": "Ca 49%, O 35%"}, {"frequency_cm-1": 178, "symmetry": "B3g", "relative_intensity": null, "raman_active": true, "kinetic_energy": "Ca 58%, O 32%"}, {"frequency_cm-1": 183, "symmetry": "B3u (∥ a)", "relative_intensity": 10, "raman_active": false, "kinetic_energy": "Ca 53%, F 29%, O 16%"}, {"frequency_cm-1": 188, "symmetry": "Au", "relative_intensity": null, "raman_active": false, "kinetic_energy": "Ca 58%, O 32%"}, {"frequency_cm-1": 196, "symmetry": "Au", "relative_intensity": null, "raman_active": false, "kinetic_energy": "Ca 47%, F 39%"}, {"frequency_cm-1": 198, "symmetry": "Ag", "relative_intensity": null, "raman_active": true, "kinetic_energy": "Ca 47%, O 42%"}, {"frequency_cm-1": 202, "symmetry": "B3u (∥ a)", "relative_intensity": 0, "raman_active": false, "kinetic_energy": "O 45%, Ca 25%, F 20%"}, {"frequency_cm-1": 202, "symmetry": "B1g", "relative_intensity": null, "raman_active": true, "kinetic_energy": "F 49%, Ca 42%"}, {"frequency_cm-1": 204, "symmetry": "B2u (∥ b)", "relative_intensity": 2, "raman_active": false, "kinetic_energy": "Ca 85%"}, {"frequency_cm-1": 215, "symmetry": "B2u (∥ b)", "relative_intensity": 0, "raman_active": false, "kinetic_energy": "F 63%, Ca 30%"}, {"frequency_cm-1": 218, "symmetry": "B3g", "relative_intensity": null, "raman_active": true, "kinetic_energy": "Ca 36%, O 32%, F 24%"}, {"frequency_cm-1": 219, "symmetry": "Ag", "relative_intensity": null, "raman_active": true, "kinetic_energy": "Ca 88%"}, {"frequency_cm-1": 227, "symmetry": "B1u (∥ c)", "relative_intensity": 5, "raman_active": false, "kinetic_energy": "O 35%, F 33%, Ca 26%"}, {"frequency_cm-1": 233, "symmetry": "B3u (∥ a)", "relative_intensity": 0, "raman_active": false, "kinetic_energy": "F 79%"}, {"frequency_cm-1": 237, "symmetry": "B2g", "relative_intensity": null, "raman_active": true, "kinetic_energy": "F 45%, Ca 37%, O 15%"}, {"frequency_cm-1": 238, "symmetry": "B1g", "relative_intensity": null, "raman_active": true, "kinetic_energy": "O 59%, F 31%"}, {"frequency_cm-1": 244, "symmetry": "B3g", "relative_intensity": null, "raman_active": true, "kinetic_energy": "O 54%, Ca 38%"}, {"frequency_cm-1": 244, "symmetry": "Ag", "relative_intensity": null, "raman_active": true, "kinetic_energy": "F 67%, Ca 24%"}, {"frequency_cm-1": 257, "symmetry": "B1u (∥ c)", "relative_intensity": 10, "raman_active": false, "kinetic_energy": "O 58%, F 32%", "motion": "turns CO₃ groups"}, {"frequency_cm-1": 263, "symmetry": "B1g", "relative_intensity": null, "raman_active": true, "kinetic_energy": "Ca 55%, F 29%, O 15%"}, {"frequency_cm-1": 266, "symmetry": "B2g", "relative_intensity": null, "raman_active": true, "kinetic_energy": "F 43%, Ca 41%, O 15%"}, {"frequency_cm-1": 266, "symmetry": "B2u (∥ b)", "relative_intensity": 5, "raman_active": false, "kinetic_energy": "F 68%, Ca 19%"}, {"frequency_cm-1": 267, "symmetry": "Au", "relative_intensity": null, "raman_active": false, "kinetic_energy": "Ca 57%, O 32%"}, {"frequency_cm-1": 268, "symmetry": "B3u (∥ a)", "relative_intensity": 5, "raman_active": false, "kinetic_energy": "Ca 53%, O 26%, F 19%"}, {"frequency_cm-1": 276, "symmetry": "B3u (∥ a)", "relative_intensity": 4, "raman_active": false, "kinetic_energy": "O 44%, F 43%"}, {"frequency_cm-1": 277, "symmetry": "B1u (∥ c)", "relative_intensity": 0, "raman_active": false, "kinetic_energy": "F 46%, O 46%"}, {"frequency_cm-1": 280, "symmetry": "B3g", "relative_intensity": null, "raman_active": true, "kinetic_energy": "F 47%, Ca 30%, O 19%"}, {"frequency_cm-1": 281, "symmetry": "Au", "relative_intensity": null, "raman_active": false, "kinetic_energy": "F 62%, O 26%"}, {"frequency_cm-1": 287, "symmetry": "B3g", "relative_intensity": null, "raman_active": true, "kinetic_energy": "F 54%, O 39%"}, {"frequency_cm-1": 289, "symmetry": "Ag", "relative_intensity": null, "raman_active": true, "kinetic_energy": "O 44%, F 28%, Ca 19%"}, {"frequency_cm-1": 292, "symmetry": "B2u (∥ b)", "relative_intensity": 44, "raman_active": false, "kinetic_energy": "Ca 60%, O 21%"}, {"frequency_cm-1": 293, "symmetry": "B2g", "relative_intensity": null, "raman_active": true, "kinetic_energy": "Ca 74%, F 24%"}, {"frequency_cm-1": 294, "symmetry": "Ag", "relative_intensity": null, "raman_active": true, "kinetic_energy": "F 85%"}, {"frequency_cm-1": 295, "symmetry": "Au", "relative_intensity": null, "raman_active": false, "kinetic_energy": "F 63%, O 16%"}, {"frequency_cm-1": 297, "symmetry": "B1g", "relative_intensity": null, "raman_active": true, "kinetic_energy": "Ca 47%, O 30%, F 23%"}, {"frequency_cm-1": 301, "symmetry": "B3u (∥ a)", "relative_intensity": 25, "raman_active": false, "kinetic_energy": "O 46%, Ca 42%"}, {"frequency_cm-1": 305, "symmetry": "B2g", "relative_intensity": null, "raman_active": true, "kinetic_energy": "F 62%, O 27%"}, {"frequency_cm-1": 317, "symmetry": "B3g", "relative_intensity": null, "raman_active": true, "kinetic_energy": "F 38%, O 37%, Ca 24%"}, {"frequency_cm-1": 318, "symmetry": "B1u (∥ c)", "relative_intensity": 0, "raman_active": false, "kinetic_energy": "Ca 41%, O 40%, F 19%"}, {"frequency_cm-1": 321, "symmetry": "B1g", "relative_intensity": null, "raman_active": true, "kinetic_energy": "F 54%, O 27%"}, {"frequency_cm-1": 328, "symmetry": "B3g", "relative_intensity": null, "raman_active": true, "kinetic_energy": "F 55%, O 35%"}, {"frequency_cm-1": 333, "symmetry": "Ag", "relative_intensity": null, "raman_active": true, "kinetic_energy": "F 94%"}, {"frequency_cm-1": 342, "symmetry": "B2g", "relative_intensity": null, "raman_active": true, "kinetic_energy": "Ca 64%, F 31%"}, {"frequency_cm-1": 347, "symmetry": "B1g", "relative_intensity": null, "raman_active": true, "kinetic_energy": "F 55%, O 39%"}, {"frequency_cm-1": 349, "symmetry": "B3u (∥ a)", "relative_intensity": 4, "raman_active": false, "kinetic_energy": "F 53%, O 40%"}, {"frequency_cm-1": 349, "symmetry": "B1u (∥ c)", "relative_intensity": 0, "raman_active": false, "kinetic_energy": "F 63%, O 25%"}, {"frequency_cm-1": 352, "symmetry": "B2u (∥ b)", "relative_intensity": 2, "raman_active": false, "kinetic_energy": "Ca 44%, F 32%, O 23%"}, {"frequency_cm-1": 357, "symmetry": "B2g", "relative_intensity": null, "raman_active": true, "kinetic_energy": "F 77%, Ca 18%"}, {"frequency_cm-1": 359, "symmetry": "Au", "relative_intensity": null, "raman_active": false, "kinetic_energy": "F 84%"}, {"frequency_cm-1": 369, "symmetry": "B2u (∥ b)", "relative_intensity": 0, "raman_active": false, "kinetic_energy": "F 84%"}, {"frequency_cm-1": 711, "symmetry": "B1u (∥ c)", "relative_intensity": 0, "raman_active": false, "kinetic_energy": "O 91%", "motion": "bends CO₃ groups"}, {"frequency_cm-1": 714, "symmetry": "B3g", "relative_intensity": null, "raman_active": true, "kinetic_energy": "O 91%", "motion": "bends CO₃ groups"}, {"frequency_cm-1": 714, "symmetry": "B3u (∥ a)", "relative_intensity": 0, "raman_active": false, "kinetic_energy": "O 90%", "motion": "bends CO₃ groups"}, {"frequency_cm-1": 718, "symmetry": "B1g", "relative_intensity": null, "raman_active": true, "kinetic_energy": "O 90%", "motion": "bends CO₃ groups"}, {"frequency_cm-1": 719, "symmetry": "Ag", "relative_intensity": null, "raman_active": true, "kinetic_energy": "O 93%", "motion": "bends CO₃ groups"}, {"frequency_cm-1": 721, "symmetry": "B2u (∥ b)", "relative_intensity": 1, "raman_active": false, "kinetic_energy": "O 94%", "motion": "bends CO₃ groups"}, {"frequency_cm-1": 723, "symmetry": "B2g", "relative_intensity": null, "raman_active": true, "kinetic_energy": "O 93%", "motion": "bends CO₃ groups"}, {"frequency_cm-1": 725, "symmetry": "Au", "relative_intensity": null, "raman_active": false, "kinetic_energy": "O 94%", "motion": "bends CO₃ groups"}, {"frequency_cm-1": 847, "symmetry": "B1u (∥ c)", "relative_intensity": 8, "raman_active": false, "kinetic_energy": "C 79%, O 21%", "motion": "bends CO₃ groups"}, {"frequency_cm-1": 847, "symmetry": "B3u (∥ a)", "relative_intensity": 0, "raman_active": false, "kinetic_energy": "C 79%, O 21%", "motion": "bends CO₃ groups"}, {"frequency_cm-1": 867, "symmetry": "B1g", "relative_intensity": null, "raman_active": true, "kinetic_energy": "C 78%, O 22%", "motion": "bends CO₃ groups"}, {"frequency_cm-1": 868, "symmetry": "B3g", "relative_intensity": null, "raman_active": true, "kinetic_energy": "C 78%, O 22%", "motion": "bends CO₃ groups"}, {"frequency_cm-1": 1096, "symmetry": "Au", "relative_intensity": null, "raman_active": false, "kinetic_energy": "O 99%", "motion": "stretches C–O symmetrically"}, {"frequency_cm-1": 1097, "symmetry": "B2u (∥ b)", "relative_intensity": 0, "raman_active": false, "kinetic_energy": "O 99%", "motion": "stretches C–O symmetrically"}, {"frequency_cm-1": 1099, "symmetry": "Ag", "relative_intensity": null, "raman_active": true, "kinetic_energy": "O 100%", "motion": "stretches C–O symmetrically"}, {"frequency_cm-1": 1100, "symmetry": "B2g", "relative_intensity": null, "raman_active": true, "kinetic_energy": "O 99%", "motion": "stretches C–O symmetrically"}, {"frequency_cm-1": 1420, "symmetry": "Ag", "relative_intensity": null, "raman_active": true, "kinetic_energy": "C 73%, O 27%", "motion": "stretches C–O antisymmetrically"}, {"frequency_cm-1": 1448, "symmetry": "B2g", "relative_intensity": null, "raman_active": true, "kinetic_energy": "C 72%, O 28%", "motion": "stretches C–O antisymmetrically"}, {"frequency_cm-1": 1450, "symmetry": "B2u (∥ b)", "relative_intensity": 100, "raman_active": false, "kinetic_energy": "C 73%, O 27%", "motion": "stretches C–O antisymmetrically"}, {"frequency_cm-1": 1483, "symmetry": "Au", "relative_intensity": null, "raman_active": false, "kinetic_energy": "C 72%, O 28%", "motion": "stretches C–O antisymmetrically"}, {"frequency_cm-1": 1488, "symmetry": "B1g", "relative_intensity": null, "raman_active": true, "kinetic_energy": "C 73%, O 27%", "motion": "stretches C–O antisymmetrically"}, {"frequency_cm-1": 1496, "symmetry": "B3g", "relative_intensity": null, "raman_active": true, "kinetic_energy": "C 73%, O 27%", "motion": "stretches C–O antisymmetrically"}, {"frequency_cm-1": 1497, "symmetry": "B3u (∥ a)", "relative_intensity": 90, "raman_active": false, "kinetic_energy": "C 73%, O 27%", "motion": "stretches C–O antisymmetrically"}, {"frequency_cm-1": 1534, "symmetry": "B1u (∥ c)", "relative_intensity": 19, "raman_active": false, "kinetic_energy": "C 72%, O 28%", "motion": "stretches C–O antisymmetrically"}]}, "structure": {"cell": {"a": 7.618, "b": 7.537, "c": 6.494}, "sites": [["Ca", "8d", 0.1759, 0.1613, 0.0344], ["C", "4c", 0, 0.5281, 0.25], ["O", "4c", 0, 0.6998, 0.25], ["O", "8d", 0.1329, 0.4446, 0.1785], ["F", "8d", 0.1199, 0.1211, 0.3979]], "relaxed_in": "r²SCAN", "starting_structure": "a measured one from the Crystallography Open Database"}, "ground_state": {"method": "r²SCAN", "program": "dft", "energy_above_hull_meV_per_atom": 10, "magnetic_order": "none"}, "notes_on_the_results": {"notes": ["The second strongest line, at 1497 cm⁻¹, is 90% as strong as the strongest, so a small error could make them change places.", "The Born charges, as means over directions and each element's atoms, are 2.45 for Ca, 2.12 for C, −1.51 for O and −1.23 for F. A line's dipole needn't follow from the mean Born charges, since their principal values run from 0.47 to 3.05 for C and from −2.43 to −0.85 for O."]}, "run_times": {"this_property": ["r²SCAN DFPT Γ-point phonons, permittivity and Born charges with their ground state (32 atoms, 36 k-points, further k-points of its own for the field's response): 73 s on 16 vCPUs (AMD EPYC)."]}}